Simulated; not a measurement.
{"formula": "MnAu", "space_group": "P4/mmm", "property": "surface energy and work function", "of": {"face": "(0 0 1)", "terminations": ["Au, with Mn at 1.53 Å beneath it as cut", "Mn, with Au at 1.53 Å beneath it as cut"]}, "method": {"name": "r²SCAN on a slab", "program": "dft", "known_error": "In our r²SCAN tests on four faces of Fe and Ni, work functions were 0.25 to 1.0 eV too low, and Fe's mean surface energy matched measurement; other magnets' are untested."}, "notes": ["The slab was started in the crystal's magnetic order, and no other was tried at the face.", "The surface stress is rough: in our test on one face of a metal, it went from 0.8 to 1.9 N/m with the mesh and the thickness.", "The moments are sizes, for each element's outermost atoms, however deep those lie. Each is within a sphere whose radius is about 0.4 of its atom's shortest bond, so a change in that bond at the face changes the value by that alone.", "The cut breaks 37.1 Mn–Au (2.78 Å), 9.3 Au–Au (3.05 Å) and 9.3 Mn–Mn (3.05 Å) bonds per nm², for the two new faces together.", "The slab's two sides differ, so its energy and stress are their means, and any pair of numbers is in the order of the terminations.", "The slab is bare and stoichiometric. A learned potential (PET-OMat) chose its cut and starting positions, from which r²SCAN relaxed it, with its middle held. A reconstruction may have been missed, and no other thickness was tried.", "The values leave out spin–orbit coupling.", "The remaining notes are on the crystal's structure and ground state.", "r²SCAN can give a metal moments that are too large, or that the real one lacks, and can choose the wrong order.", "r²SCAN's large moments on Mn made several metals' volumes over 5% too large in our tests."], "values": {"mean_surface_energy_J_per_m2": 1.47, "work_function_eV": [4.76, 3.22], "mean_tensile_surface_stress_averaged_over_directions_N_per_m": 1.4, "outer_atoms_move_out_from_slab_middle_A": [{"Au": -0.01}, {"Mn": -0.12}], "moment_within_spheres_of_topmost_atoms_μB": [{"Mn": 4.28}, {"Mn": 4.33}], "their_moment_within_spheres_in_the_crystal_μB": [{"Mn": 4.2}, {"Mn": 4.2}]}, "structure": {"cell": {"a": 3.283, "c": 3.052}, "sites": [["Mn", "1a", 0, 0, 0], ["Au", "1d", 0.5, 0.5, 0.5]], "relaxed_in": "r²SCAN", "starting_structure": "a calculated one from the Materials Project", "slab": {"atoms": 12, "thickness_A": 18.3, "surface_cell": {"a": 3.28, "b": 3.28, "gamma": 90.0}}}, "ground_state": {"method": "r²SCAN", "program": "dft", "energy_above_hull_meV_per_atom": 0, "magnetic_order": "antiferromagnetic"}, "notes_on_the_results": {"notes": ["Another cut of this face gives 1.49 J/m².", "The remaining notes are on the crystal's structure and ground state.", "The crystal's relaxation began in space group Pm-3m with 2 atoms in the primitive cell, and didn't keep that symmetry."]}, "run_times": {"this_property": ["The learned potential PET-OMat, first guess at the structure, which DFT may not use (4 atoms): 8 s on 4 vCPUs (AMD EPYC).", "The learned potential PET-OMat, screening and relaxations of candidate slabs, 3 runs (at most 96 atoms): from 28 s (1 face) to 1.7 min (12 faces) on 16 vCPUs, summing to 2.7 min.", "r²SCAN relaxation in a fixed cell (20 atoms, 48 k-points, spin-polarised, cell with vacuum, 4 steps): 40 s on 16 vCPUs (AMD EPYC).", "r²SCAN single point (20 atoms, 108 k-points, spin-polarised, cell with vacuum): 44 s on 16 vCPUs (AMD EPYC).", "r²SCAN single point (4 atoms, 3,024 k-points, spin-polarised): 42 s on 4 vCPUs (Intel Xeon 6975P-C).", "r²SCAN relaxation in a fixed cell, 4 runs (spin-polarised, cell with vacuum): from 19 s (12 atoms, 121 k-points, 4 steps) to 73 s (24 atoms, 66 k-points, 5 steps) on 16 vCPUs (AMD EPYC), summing to 2.7 min.", "r²SCAN single point, 5 runs (spin-polarised): from 24 s (8 atoms, 1,683 k-points) to 79 s (24 atoms, 153 k-points, cell with vacuum) on 16 vCPUs (AMD EPYC), summing to 3.4 min.", "r²SCAN single point, 2 runs (4 atoms, spin-polarised): 18 s (3,179 k-points) and 51 s (3,060 k-points) on 4 vCPUs (AMD EPYC).", "Together these used 2.9 vCPU-hours.", "These runs were for 5 cuts of its faces together."]}}